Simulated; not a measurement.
{"formula": "Cs2LiVO4", "space_group": "Cmc2_1", "property": "infrared spectrum", "method": {"name": "r²SCAN, from the harmonic vibrations at Γ and the Born charges", "program": "dft", "known_error": "In our tests of r²SCAN on 200 measured infrared and Raman lines of 41 crystals, half of the frequencies were within 1.6% and nine in ten within 7%, soft ones worst, but no intensity was compared with a measurement."}, "notes": ["By symmetry, the optical modes are 9A2, seen in Raman spectra alone; and 14A1 + 8B1 + 14B2, seen in both Raman and infrared spectra.", "Only a few kinds of bond are examined in naming a mode's motion, so it may also stretch others.", "The lines are at their harmonic, transverse frequencies. Stability away from Γ wasn't calculated. Intensities are areas, averaged over directions and for a mole of the formula as it's written. A relative one has the largest as 100, and is null where symmetry forbids the line. Brackets give the direction of the field that is absorbed. Only the main shares of the kinetic energy are given.", "The remaining notes are on the crystal's structure and ground state.", "In a chromate or an alkali metal's vanadate, the gap in r²SCAN can be too wide, as four were by 15 to 23% in our tests."], "caution": "Some of these results are doubtful; see the notes after them.", "structure": {"cell": {"a": 6.029, "b": 12.244, "c": 8.2}, "sites": [["Cs", "4a", 0, 0.0704, 0], ["Cs", "4a", 0, 0.3935, 0.1363], ["Li", "4a", 0, 0.2044, 0.4144], ["V", "4a", 0, 0.2999, 0.6961], ["O", "4a", 0, 0.1629, 0.6508], ["O", "4a", 0, 0.3612, 0.5084], ["O", "8b", 0.2344, 0.3356, 0.8021]], "relaxed_in": "r²SCAN", "starting_structure": "a measured one from the Crystallography Open Database"}, "values": {"infrared_active_lines": 36, "strongest_line_cm-1": 813, "its_intensity_km_per_mol": 1006, "total_intensity_km_per_mol": 3891, "highest_polar_longitudinal_frequency_cm-1": 887, "lines": [{"frequency_cm-1": 44, "symmetry": "A2", "relative_intensity": null, "raman_active": true, "kinetic_energy": "Cs 86%"}, {"frequency_cm-1": 45, "symmetry": "A1 (∥ c)", "relative_intensity": 0, "raman_active": true, "kinetic_energy": "Cs 92%"}, {"frequency_cm-1": 57, "symmetry": "B2 (∥ b)", "relative_intensity": 0, "raman_active": true, "kinetic_energy": "Cs 99%"}, {"frequency_cm-1": 60, "symmetry": "A1 (∥ c)", "relative_intensity": 0, "raman_active": true, "kinetic_energy": "Cs 98%"}, {"frequency_cm-1": 68, "symmetry": "A2", "relative_intensity": null, "raman_active": true, "kinetic_energy": "Cs 80%"}, {"frequency_cm-1": 71, "symmetry": "A1 (∥ c)", "relative_intensity": 0, "raman_active": true, "kinetic_energy": "Cs 98%"}, {"frequency_cm-1": 74, "symmetry": "B2 (∥ b)", "relative_intensity": 0, "raman_active": true, "kinetic_energy": "Cs 100%"}, {"frequency_cm-1": 75, "symmetry": "B1 (∥ a)", "relative_intensity": 0, "raman_active": true, "kinetic_energy": "Cs 83%, O 17%"}, {"frequency_cm-1": 77, "symmetry": "B2 (∥ b)", "relative_intensity": 0, "raman_active": true, "kinetic_energy": "Cs 99%"}, {"frequency_cm-1": 85, "symmetry": "B2 (∥ b)", "relative_intensity": 10, "raman_active": true, "kinetic_energy": "O 43%, Cs 30%, V 26%", "motion": "shifts VO₄ groups"}, {"frequency_cm-1": 94, "symmetry": "A2", "relative_intensity": null, "raman_active": true, "kinetic_energy": "O 61%, V 19%, Cs 17%"}, {"frequency_cm-1": 96, "symmetry": "B1 (∥ a)", "relative_intensity": 8, "raman_active": true, "kinetic_energy": "O 45%, Cs 28%, V 22%", "motion": "shifts VO₄ groups"}, {"frequency_cm-1": 97, "symmetry": "A1 (∥ c)", "relative_intensity": 9, "raman_active": true, "kinetic_energy": "O 37%, Cs 33%, V 27%", "motion": "shifts VO₄ groups"}, {"frequency_cm-1": 111, "symmetry": "A1 (∥ c)", "relative_intensity": 0, "raman_active": true, "kinetic_energy": "O 57%, V 35%", "motion": "shifts VO₄ groups"}, {"frequency_cm-1": 118, "symmetry": "B1 (∥ a)", "relative_intensity": 0, "raman_active": true, "kinetic_energy": "O 83%, Cs 15%", "motion": "turns VO₄ groups"}, {"frequency_cm-1": 132, "symmetry": "A2", "relative_intensity": null, "raman_active": true, "kinetic_energy": "O 81%", "motion": "turns VO₄ groups"}, {"frequency_cm-1": 134, "symmetry": "B1 (∥ a)", "relative_intensity": 1, "raman_active": true, "kinetic_energy": "O 91%", "motion": "turns VO₄ groups"}, {"frequency_cm-1": 161, "symmetry": "B2 (∥ b)", "relative_intensity": 0, "raman_active": true, "kinetic_energy": "O 55%, V 43%", "motion": "shifts VO₄ groups"}, {"frequency_cm-1": 164, "symmetry": "A2", "relative_intensity": null, "raman_active": true, "kinetic_energy": "O 80%, V 18%", "motion": "turns VO₄ groups"}, {"frequency_cm-1": 165, "symmetry": "A1 (∥ c)", "relative_intensity": 0, "raman_active": true, "kinetic_energy": "O 85%", "motion": "turns VO₄ groups"}, {"frequency_cm-1": 187, "symmetry": "B2 (∥ b)", "relative_intensity": 0, "raman_active": true, "kinetic_energy": "O 92%", "motion": "turns VO₄ groups"}, {"frequency_cm-1": 312, "symmetry": "A2", "relative_intensity": null, "raman_active": true, "kinetic_energy": "O 94%", "motion": "bends VO₄ groups"}, {"frequency_cm-1": 318, "symmetry": "B1 (∥ a)", "relative_intensity": 0, "raman_active": true, "kinetic_energy": "O 97%", "motion": "bends VO₄ groups"}, {"frequency_cm-1": 323, "symmetry": "B2 (∥ b)", "relative_intensity": 2, "raman_active": true, "kinetic_energy": "Li 66%, O 28%"}, {"frequency_cm-1": 325, "symmetry": "A1 (∥ c)", "relative_intensity": 2, "raman_active": true, "kinetic_energy": "Li 63%, O 33%"}, {"frequency_cm-1": 341, "symmetry": "A2", "relative_intensity": null, "raman_active": true, "kinetic_energy": "O 79%", "motion": "bends VO₄ groups"}, {"frequency_cm-1": 341, "symmetry": "A1 (∥ c)", "relative_intensity": 1, "raman_active": true, "kinetic_energy": "O 82%", "motion": "bends VO₄ groups"}, {"frequency_cm-1": 357, "symmetry": "B2 (∥ b)", "relative_intensity": 0, "raman_active": true, "kinetic_energy": "O 76%", "motion": "bends VO₄ groups"}, {"frequency_cm-1": 361, "symmetry": "A1 (∥ c)", "relative_intensity": 0, "raman_active": true, "kinetic_energy": "O 64%, V 20%, Li 15%", "motion": "bends VO₄ groups"}, {"frequency_cm-1": 367, "symmetry": "B2 (∥ b)", "relative_intensity": 4, "raman_active": true, "kinetic_energy": "O 69%, Li 20%", "motion": "bends VO₄ groups"}, {"frequency_cm-1": 377, "symmetry": "B1 (∥ a)", "relative_intensity": 5, "raman_active": true, "kinetic_energy": "O 79%, V 20%", "motion": "bends VO₄ groups"}, {"frequency_cm-1": 405, "symmetry": "A1 (∥ c)", "relative_intensity": 17, "raman_active": true, "kinetic_energy": "O 71%, Li 18%", "motion": "bends VO₄ groups"}, {"frequency_cm-1": 405, "symmetry": "B2 (∥ b)", "relative_intensity": 0, "raman_active": true, "kinetic_energy": "O 82%", "motion": "bends VO₄ groups"}, {"frequency_cm-1": 466, "symmetry": "B1 (∥ a)", "relative_intensity": 27, "raman_active": true, "kinetic_energy": "Li 90%"}, {"frequency_cm-1": 479, "symmetry": "A2", "relative_intensity": null, "raman_active": true, "kinetic_energy": "Li 79%"}, {"frequency_cm-1": 499, "symmetry": "B2 (∥ b)", "relative_intensity": 4, "raman_active": true, "kinetic_energy": "Li 91%"}, {"frequency_cm-1": 502, "symmetry": "A1 (∥ c)", "relative_intensity": 25, "raman_active": true, "kinetic_energy": "Li 76%, O 18%"}, {"frequency_cm-1": 802, "symmetry": "A1 (∥ c)", "relative_intensity": 0, "raman_active": true, "kinetic_energy": "O 64%, V 35%", "motion": "stretches V–O antisymmetrically"}, {"frequency_cm-1": 810, "symmetry": "B2 (∥ b)", "relative_intensity": 77, "raman_active": true, "kinetic_energy": "O 67%, V 32%", "motion": "stretches V–O antisymmetrically"}, {"frequency_cm-1": 813, "symmetry": "B1 (∥ a)", "relative_intensity": 100, "raman_active": true, "kinetic_energy": "O 65%, V 35%", "motion": "stretches V–O antisymmetrically"}, {"frequency_cm-1": 814, "symmetry": "A1 (∥ c)", "relative_intensity": 84, "raman_active": true, "kinetic_energy": "O 64%, V 35%", "motion": "stretches V–O antisymmetrically"}, {"frequency_cm-1": 821, "symmetry": "A2", "relative_intensity": null, "raman_active": true, "kinetic_energy": "O 65%, V 35%", "motion": "stretches V–O antisymmetrically"}, {"frequency_cm-1": 844, "symmetry": "B2 (∥ b)", "relative_intensity": 0, "raman_active": true, "kinetic_energy": "O 85%", "motion": "stretches V–O"}, {"frequency_cm-1": 847, "symmetry": "A1 (∥ c)", "relative_intensity": 2, "raman_active": true, "kinetic_energy": "O 100%", "motion": "stretches V–O symmetrically"}, {"frequency_cm-1": 873, "symmetry": "B2 (∥ b)", "relative_intensity": 6, "raman_active": true, "kinetic_energy": "O 77%, V 21%", "motion": "stretches V–O"}]}, "ground_state": {"method": "r²SCAN", "program": "dft", "energy_above_hull_meV_per_atom": 0, "magnetic_order": "none"}, "notes_on_the_results": {"notes": ["The second strongest line, at 814 cm⁻¹, is 84% as strong as the strongest, so a small error could make them change places.", "The Born charges, as means over directions and each element's atoms, are 1.38 for Cs, 1.09 for Li, 3.02 for V and −1.72 for O. A line's dipole needn't follow from the mean Born charges, since their principal values run from 0.66 to 1.34 for Li and from −3.06 to −0.96 for O."]}, "run_times": {"this_property": ["r²SCAN DFPT Γ-point phonons, permittivity and Born charges with their ground state (16 atoms, 45 k-points, further k-points of its own for the field's response): 41 s on 16 vCPUs (AMD EPYC)."]}}